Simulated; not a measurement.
{"series": "Loss of X from NbX4 as a radical, in the gas", "what_changes": "the ligand X", "about": "These values are gathered from the members' own records, and the series may have further members that aren't given here. A pair of members is compared in the methods that have both. The methods disagree on it if two put it in opposite orders, each by more than any stated margin, and it's otherwise too close to tell if one is within that margin. Signs are counted likewise. A percentage is null where the mean size is within the margin. Agreement between methods doesn't show that they're right.", "quantities": [{"quantity": "the reaction's enthalpy at 298 K, in kJ/mol", "methods_and_checks": ["Single points, in Gaussian bases, on PBE0-D3(BJ) structures, with shared vibrational and spin–orbit terms. CCSD(T) is in a triple-zeta basis, with MP2's correction to quadruple zeta. A member may never have been made. The check that follows covers only the members that are marked as within it. On 30 measured transition metals' bond enthalpies (nearly all to F, Cl or methyl, and none of them to Zr or Hf), ωB97M-V is off by a mean of 18 kJ/mol (4.8%), and passes the marks that were set beforehand."], "members": [{"member": "NbF4 (X = F)", "note": "In ωB97M-V the broken-symmetry singlet (a mixture of spins, with ⟨S²⟩ = 0.54 in ωB97M-V) of NbF3 is only 6 kJ/mol higher, which is too little to be sure of its spin.", "ωB97M-V": 553.3, "PBE0-D3(BJ)": 544.5, "r²SCAN-D4": 566.4, "ωB97M(2)": 552.4, "CCSD(T)": 549.8}, {"member": "NbCl4 (X = Cl)", "ωB97M-V": 396.1, "PBE0-D3(BJ)": 402.4, "r²SCAN-D4": 414.7, "ωB97M(2)": 399.4, "CCSD(T)": 392.9}, {"member": "NbBr4 (X = Br)", "ωB97M-V": 321.0, "PBE0-D3(BJ)": 340.1, "r²SCAN-D4": 352.1, "ωB97M(2)": 340.8, "CCSD(T)": 336.5}, {"member": "NbI4 (X = I)", "note": "ωB97M-V's reaction energy is 27 kJ/mol below CCSD(T)'s 306 (both electronic), so the main value is unsure.", "ωB97M-V": 246.5, "PBE0-D3(BJ)": 273.1, "r²SCAN-D4": 278.4, "ωB97M(2)": 279.0, "CCSD(T)": 273.2}], "agreement": {"margin": 4.0, "all methods": {"on_each_member's_sign": {"agree": 4, "disagree": 0}, "on_each_pair's_order": {"agree": 6, "disagree": 0}}, "PBE0-D3(BJ) against ωB97M-V": {"on_each_member's_sign": {"agree": 4, "disagree": 0}, "on_each_pair's_order": {"agree": 6, "disagree": 0}, "mean_difference": 10.8, "mean_absolute_difference_as_percent_of_the_mean_size": 4.0, "mean_absolute_difference_in_changes_between_members_as_percent_of_their_mean_size": 12.0}, "r²SCAN-D4 against ωB97M-V": {"on_each_member's_sign": {"agree": 4, "disagree": 0}, "on_each_pair's_order": {"agree": 6, "disagree": 0}, "mean_difference": 23.7, "mean_absolute_difference_as_percent_of_the_mean_size": 6.2, "mean_absolute_difference_in_changes_between_members_as_percent_of_their_mean_size": 6.9}, "ωB97M(2) against ωB97M-V": {"on_each_member's_sign": {"agree": 4, "disagree": 0}, "on_each_pair's_order": {"agree": 6, "disagree": 0}, "mean_difference": 13.7, "mean_absolute_difference_as_percent_of_the_mean_size": 3.7, "mean_absolute_difference_in_changes_between_members_as_percent_of_their_mean_size": 11.7}, "CCSD(T) against ωB97M-V": {"on_each_member's_sign": {"agree": 4, "disagree": 0}, "on_each_pair's_order": {"agree": 6, "disagree": 0}, "mean_difference": 8.87, "mean_absolute_difference_as_percent_of_the_mean_size": 3.2, "mean_absolute_difference_in_changes_between_members_as_percent_of_their_mean_size": 11.0}}}, {"quantity": "the length of the bond that breaks, in Å", "methods_and_checks": ["Relaxed in PBE0-D3(BJ), in the DFT code. On 33 measured gas-phase bond lengths, PBE0-D3(BJ) is off by a mean of 0.009 Å (0.5%), and passes the marks that were set beforehand."], "members": [{"member": "NbF4 (X = F)", "PBE0-D3(BJ)": 1.856}, {"member": "NbCl4 (X = Cl)", "PBE0-D3(BJ)": 2.266}, {"member": "NbBr4 (X = Br)", "PBE0-D3(BJ)": 2.41}, {"member": "NbI4 (X = I)", "PBE0-D3(BJ)": 2.613}]}]}